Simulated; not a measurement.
{"formula": "Zr8C5N3", "space_group": "R-3m", "property": "electron–phonon coupling and superconductivity", "method": {"name": "Harmonic phonons and their coupling to the electrons by linear response in r²SCAN, without spin–orbit coupling, and then the isotropic Eliashberg equations, with an assumed μ* of 0.13, the conventional value (arXiv:cond-mat/9604124), which we take at the phonons' root mean square energy", "program": "dft", "known_error": "In our tests on 39 superconductors it gave 0.3 to 5.5 times the measured transition temperature, and typically 1.3 times, on 20 its λ was typically 1.5 times the value inferred from experiment, and a few metals that hardly superconduct, or don't, got transitions of up to 12 K."}, "notes": ["The mesh of phonons stands for a supercell 11 Å wide. The electrons' smearing of 0.4 eV, with which the phonons were calculated, can hide a weak charge-density wave. For the sums over the Fermi surface, the phonons and their coupling were interpolated onto a much denser mesh.", "Our own script gets the gap at 0 K, which is Δ and not 2Δ, from the isotropic transition by Mitrović's fit, the coherence length from that gap, and the penetration depth from λ and the plasma energy, as means over directions for a crystal without defects."], "caution": "Some of these results are doubtful; see the notes after them.", "values": {"electron_phonon_coupling_lambda": 0.42, "lambda_by_the_element_that_moves": {"Zr": 0.21, "C": 0.13, "N": 0.08}, "three_lowest_branches_share_of_lambda_percent": 7, "most_strongly_coupled_share_of_the_zone_that_gives_half_of_lambda_percent": 46, "superconducting_temperature_K": 0.97, "superconducting_temperature_at_other_mu_star_K": {"0.10": 2.1, "0.16": 0.35}, "superconducting_temperature_anisotropic_K": 0.95, "superconducting_temperature_by_mcmillans_formula_K": 1.2, "superconducting_temperature_by_allen_and_dynes_formula_K": 1.2, "superconducting_gap_meV": 0.15, "london_penetration_depth_nm": 41, "coherence_length_nm": 870, "sommerfeld_coefficient_with_phonon_enhancement_mJ_per_K2_per_mol_of_formula_units": 11, "states_of_both_spins_at_fermi_level_per_eV_per_atom": 0.21, "plasma_energy_eV": 5.7, "root_mean_square_fermi_speed_1e6_m_per_s": 0.86, "coupling_weighted_logarithmic_mean_phonon_energy_meV": 40, "coupling_weighted_root_mean_square_phonon_energy_meV": 49, "lambda_times_mean_square_phonon_energy_meV2": 990, "phonon_energy_below_which_half_of_lambda_lies_meV": 52, "highest_phonon_energy_meV": 82}, "structure": {"cell": {"a": 6.599, "c": 16.167}, "sites": [["Zr", "6c", 0, 0, 0.2489], ["Zr", "18h", 0.1663, 0.8337, 0.0837], ["C", "3a", 0, 0, 0], ["C", "3b", 0, 0, 0.5], ["C", "9d", 0.5, 0, 0.5], ["N", "9e", 0.5, 0, 0]], "relaxed_in": "r²SCAN", "starting_structure": "a guess, made by putting other elements into another crystal's structure, and relaxing or resizing it with learned potentials"}, "ground_state": {"method": "r²SCAN", "program": "dft", "energy_above_hull_meV_per_atom": 6, "magnetic_order": "none"}, "notes_on_the_results": {"notes": ["The anisotropic transition temperature is from equations that let the gap vary over the Fermi surface, and follow the density of states away from the Fermi level. At a quarter of that temperature, the middle 90% of the states at the Fermi level have gaps of 0.125 to 0.158 meV, a spread of 23% of their mean. With a transition under 1 K, that spread is unsure, and isn't among the values.", "With an eighth of the points on the mesh for the Fermi surface, λ comes out within 1%, and the transition within 0.1 K. The full mesh's density of states is within 3% of the converged one. The phonons' own mesh wasn't refined. The phonons were calculated directly at none of the wavevectors that would double the primitive cell, so an instability there could be missed."]}, "run_times": {"this_property": ["r²SCAN single point, 2 runs (16 atoms): 7 s (4×4×4 k-mesh) and 23 s (432 k-points) on 4 vCPUs (Intel Xeon).", "r²SCAN relaxation (16 atoms, 6×6×6 k-mesh, 2 steps): 4 s on 16 vCPUs (AMD EPYC).", "r²SCAN DFPT electron–phonon coupling with its ground state, Boltzmann resistivity and Eliashberg equations (16 atoms, 243 k-points, 9-point q-mesh, 4,608-point fine k- and q-mesh): 6.0 h on 60 vCPUs (Intel Xeon).", "Together these used 358 vCPU-hours."]}}